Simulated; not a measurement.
{"formula": "Ti3Ir3Ge2Si", "space_group": "P-62m", "property": "optical response and colour of a metal", "method": {"name": "r²SCAN", "program": "dft", "known_error": "In our tests on 21 metals, its reflectance near 633 nm missed the measured one by 4 percentage points in the median, but by 19 to 28 in copper, TiN and AuAl₂, and in an earlier test by 38 in VN."}, "notes": ["The spectrum is that of independent particles, without local fields or spin–orbit coupling. The free electrons' damping isn't calculated, but taken as 0.1 eV. The transitions between bands are smeared by 0.1 eV, and their lifetimes, which would smooth peaks and dips, are left out.", "A reflectance is a flat surface's at normal incidence, and the colour is that of its mirror reflection in daylight. They and ε are means over polarisations. The film is free-standing and has that mean ε, and the sunlight is AM1.5G. The sphere is far smaller than the wavelength, and a value for a range is a mean over photon energy.", "The lowest plasmon is taken as the first energy at which ε₁ rises through zero with an ε₂ under 2, or under 5 if that zero is sharp. The strongest peak of energy loss can lie far higher. Over 8 eV ε₁ often grazes zero, so the plasmon can be many eV wide, and another zero could have counted. Its energy hasn't been tested against measurement."], "structure": {"cell": {"a": 6.399, "c": 3.775}, "sites": [["Ti", "3f", 0.4199, 0, 0], ["Ir", "3g", 0.7542, 0, 0.5], ["Ge", "2d", "1/3", "2/3", 0.5], ["Si", "1a", 0, 0, 0]], "relaxed_in": "r²SCAN", "starting_structure": "a guess, made by putting other elements into another crystal's structure, and relaxing or resizing it with learned potentials"}, "values": {"unscreened_plasma_energy_of_free_electrons_eV": 2.43, "least_unscreened_plasma_energy_over_polarisations_eV": 1.75, "polarisation_of_plasmon_and_onset": "along c", "lowest_plasmon_eV": 21.54, "interband_onset_eV": null, "reflectance_percent": {"450 nm": 49, "550 nm": 51, "633 nm": 52, "650 nm": 52}, "permittivity_at_633_nm": {"ε1": 9.5, "ε2": 24}, "interband_ε2": {"0.5 eV": 51, "0.75 eV": 36, "1 eV": 25, "1.25 eV": 25, "1.5 eV": 24, "2 eV": 24, "3 eV": 17, "5 eV": 9.4}, "colour_CIELAB": {"L*": 76, "a*": 0, "b*": 2, "C*": 2}, "sunlight_absorbed_by_an_opaque_piece_percent": 48, "daylight_through_a_10_nm_film_percent": 20, "width_of_hyperbolic_range_eV": 0.0, "absorption_of_a_small_sphere_in_water_um2_per_um3": {"400 to 700 nm": 11, "700 to 1350 nm": 4.2}, "mean_interband_ε2_from_800_to_2500_nm": 30}, "ground_state": {"method": "r²SCAN", "program": "dft", "energy_above_hull_meV_per_atom": 0, "magnetic_order": "none"}, "notes_on_the_results": {"notes": ["The free electrons' plasma energy is 2.43 eV (1.7 across c and 3.4 along c). The plasmon is given for light polarised along c, where the crystal conducts best. That polarisation's ε₁ first rises through zero at 0.74 eV, but with an ε₂ of 35 that is too damped to count as a plasmon. The lowest zero that is sharp, or has little loss, is the plasmon at 21.54 eV.", "For light polarised along c, the ε₂ of the transitions between bands is already over 1 at 0.3 eV, the lowest energy that is looked at, so no onset is given. A clear window, in which it stays under 1 just above the plasmon, is looked for only where the plasmon lies under 5 eV.", "At 633 nm, depending on the polarisation, it reflects 55% across c and 46% along c, a contrast of 10 points by the unrounded values.", "The absorption of a small sphere of it in water has no strong, clear peak between 0.5 and 5 eV, but rises to 47 μm² per μm³ by 5 eV. The sphere's plasmon needs ε₁ near −3.5 and a small ε₂.", "From 4.54 eV to 6.35 eV, ε₁ is negative for one polarisation and positive for another, and that is the widest of several such stretches. But to count as hyperbolic it has to be larger in size than ε₂ in both, and no such range is 0.05 eV wide. Within that stretch it comes nearest at 5.68 eV, where ε is 2.0 + 9.1i across c and −2.1 + 9.6i along c."]}, "run_times": {"this_property": ["r²SCAN single point with independent-particle optics (9 atoms, 588 k-points, 132 bands, k·p interpolation between the k-points): 89 s on 4 vCPUs (AMD EPYC)."]}}